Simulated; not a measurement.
{"formula": "Ca2Bi2O7", "space_group": "Imma", "property": "barrier to an ion's migration", "of": {"ion": "Ca", "charge": 2, "mechanism": "interstitial", "path": "the easiest"}, "method": {"name": "HSE06 in a supercell, on paths from nudged elastic bands in the learned potential PET-MAD", "program": "The DFT code, with UPET 0.3.1 and ASE 3.30 for the paths", "known_error": "In our tests on 21 barriers of charged defects in insulators, nearly all of them vacancies, HSE06 missed the measured one by 0.16 eV on average and was too low in 17, where r²SCAN missed by 0.13 eV."}, "notes": ["The barrier is the least energy, above the lowest form of one isolated interstitial, at which the hops that were found join into an endless path. The energy to make the interstitial, its binding to other defects, and zero-point motion are left out.", "The potential's own figures and the hops' lengths come from structures that the learned potential PET-MAD relaxed and DFT didn't. The potential was trained on r²SCAN, and has no notion of charge.", "HSE06 samples the supercell's whole zone with one special k-point.", "An element's sites are numbered in the order in which the structure lists them.", "The search follows a limited number of forms and hops, and can miss a lower path.", "Fixed settings of the search for hops, unless a run says otherwise: BFGS relaxes the defect's forms to 0.015 eV/Å or for 150 steps, whichever comes first. Each hop is first relaxed halfway along, in up to 5 of the roomiest ways past the atoms in between. Only hops that may bear on a barrier, and a few more, get a band, by one of those ways. Another way gets one only if its middle lies below that band's top, so a lower way can be missed. A band starts with 5 to 9 images between its ends, and has springs of 1 eV/Å² and the improved tangent. FIRE moves it to 0.3 eV/Å or for 25 steps, and then, with its top image climbing and looser limits for the others, to 0.04 eV/Å or for 80 steps. A band that passes a resting place is split there. A top image that hasn't settled is then moved on its own, by BFGS. A hop is given up if its ends relax to other places, if over 0.12 eV/Å is left on its top image, or if an atom jumps over 2.2 Å between images. In a larger cell BFGS relaxes each form and saddle to 0.01 eV/Å or for 110 steps, with a saddle kept from moving along its unstable mode, or along its band if none is found. It counts as lost there if its fastest atom's distance to one of its 4 nearest neighbours changes by over 0.3 Å. Any band still running 120 minutes into the search is stopped, and so is any relaxation at 180 minutes.", "Fixed settings of the denser bands in PET-MAD: up to 12 hops that still have no saddle, and may decide the easiest path or the barrier that was asked for, get such bands from two starts, and keep the lower. Those have 7 to 35 images between their ends, whatever number the run has set, and springs of 5 eV/Å². FIRE moves them whole for up to 250 steps, and only then do their top images climb, by BFGS. They are given up 220 minutes into the search, and in this potential the search's other two limits on time are 180 minutes longer than usual.", "Fixed settings of DFT's correction of a hop: it takes up to 10 quasi-Newton steps, which start from the potential's force constants and move no atom over 0.2 Å. They end once the next is predicted to change the energy by under 0.02 eV, or 0.06 after the last that is allowed, and that change is added. A saddle whose first forces reach 0.15 eV/Å (rms) is also tested by a step off it, if any step is left. HSE06 takes its own such steps after the semilocal functional's, from that one's geometry and force constants wherever it has settled the cell.", "The values leave out spin–orbit coupling."], "caution": "Some of these results are doubtful; see the notes after them.", "structure": {"cell": {"a": 7.655, "b": 10.629, "c": 7.642}, "sites": [["Ca", "4a", 0, 0, 0], ["Ca", "4c", 0.25, 0.25, 0.25], ["Bi", "4b", 0, 0, 0.5], ["Bi", "4d", 0.25, 0.25, 0.75], ["O", "4e", 0, 0.25, 0.8531], ["O", "8h", 0, 0.0971, 0.2641], ["O", "16j", 0.2177, 0.1182, 0.5525]], "relaxed_in": "r²SCAN", "starting_structure": "a guess, made by putting other elements into another crystal's structure, and relaxing or resizing it with learned potentials"}, "values": {"barrier_eV": 0.54, "path_crosses_the_crystal": "along a", "hops_calculated_in_DFT": [{"between": "form C and form D", "atoms_move_by_Å": [1.41, 1.09], "saddle_above_the_lowest_form_eV": 0.54}], "energy_above_the_lowest_form_eV": {"form A": 0.0, "form B": 0.1, "form C": 0.52, "form D": 0.54}, "by_the_learned_potential_alone": {"barrier_without_size_correction_eV": 0.35, "energies_along_the_limiting_hop_without_size_correction_eV": [0.21, 0.22, 0.25, 0.28, 0.32, 0.34, 0.35]}}, "ground_state": {"method": "r²SCAN", "program": "dft", "energy_above_hull_meV_per_atom": 0, "magnetic_order": "none"}, "notes_on_the_results": {"notes": ["The supercell has 88 atoms and repeats every 10.8 Å, with the crystal's lattice held. The interstitial is made by adding Ca²⁺, against a uniform background charge, so no polaron goes with it. The lattice is r²SCAN's, and HSE06's own could give another barrier. The potential has no notion of charge, so its own energies may be those of another charge.", "In PET-MAD the perfect supercell is slightly unstable: relaxed from small random shifts, its atoms end up to 0.29 Å from their sites, and its energy falls by 1.5 meV per atom, or 0.13 eV in all. The hops are those of the distorted supercell, with one of each kind standing for the rest.", "As the potential relaxes it in this supercell, without DFT, the interstitial can rest in several forms. Form A is at (0.50, 0.25, 0.05), with 6 O at 2.19 to 2.33 Å, 1 more O at 2.96 Å, 4 Bi at 2.89 to 3.09 Å and 2 Ca at 3.00 Å. Form B, which is 0.04 eV higher, is at (0.25, 0.05, 0.25), with 6 O at 2.22 to 2.37 Å, 3 Bi at 2.98 to 3.24 Å and 3 Ca at 2.87 to 3.13 Å. Form C, which is 0.22 eV higher, is at (0.50, 0.23, 0.44), with 5 O at 2.16 to 2.45 Å, 2 more O at 2.75 to 2.78 Å, 2 Bi at 3.20 Å and 4 Ca at 2.95 to 3.09 Å. Form D, which is 0.35 eV higher, is a pair of Ca atoms 2.82 Å apart, in place of one on a site of Ca2.", "The search found no way from form A onto the endless path that is as low as the path itself, whose forms lie about 0.5 eV or more above that one. That difference is part of the barrier, which therefore suits interstitials that have had time to settle among their forms. One that is already on the path moves more easily. As the potential relaxes it, form C has equivalent places 0.4 Å apart, which the search counts as one. No saddle was sought for the step between them, so if the path needs that step, the barrier may be higher.", "The barrier isn't corrected for the strain between the defect and its periodic copies, which is often worth 0.1 eV. The potential's correction, from a cell of 176 atoms (13.1 Å), wasn't applied, since the potential misses HSE06's energy for a form or saddle here by over 0.2 eV. The potential's own barrier is about the same in both cells, at 0.35 and 0.34 eV. By a sum over point charges, the charge's interaction with its copies makes the barrier too high by about 0.5 eV divided by the static permittivity, which wasn't calculated.", "In the potential the limiting hop only rises, with no saddle, so its top is the interstitial at its upper end.", "For comparison, r²SCAN by the DFT code puts the limiting saddle 0.41 eV above the same form of the interstitial, in the same supercell, where HSE06 has 0.54.", "On the interstitial as r²SCAN had relaxed it, HSE06 found forces of 0.26 eV/Å (rms), and took 1 step, which moved atoms by up to 0.13 Å. On the saddle as r²SCAN had relaxed it, HSE06 found forces of 0.26 eV/Å (rms), and took 1 step, which moved atoms by up to 0.09 Å.", "Of 38 candidate hops, the potential has a finished band for 18. The search dropped 4 of the 38 beforehand, for lying over about 5 eV halfway or for sliding to another resting place. With no correction for the cell's size, it has the limiting hop's top at 0.35 eV. The lowest hops that this calculation left to the potential are one from form B to form B, in which 2 atoms move together, by 2.12 and 2.12 Å, with its top at 0.23 eV; one from form A to form A, in which 2 atoms move together, by 2.45 and 2.45 Å, at 0.79 eV; one from form B to form C, in which 2 atoms move together, by 2.41 and 2.12 Å, at 0.94 eV. Those with no finished band include one from form A to form B, in which 2 atoms move, by 4.32 and 2.72 Å, whose roughly relaxed middle lies at 0.61 eV.", "In the supercell the potential has 0.35 eV for the saddle that limits its own easiest path, and on the same structures, with no atom moved, a second potential, PET-OMat, has 0.29 eV.", "The remaining notes are on the crystal's structure and ground state.", "At its size, the gap in r²SCAN is typically 20 to 40% too narrow, by our tests, and can be under half the real one."]}, "run_times": {"this_property": ["HSE06 single point, 11 runs: from 14 s (22 atoms, 16 k-points) to 95 s (89 atoms, 1 k-point, charged cell) on 16 vCPUs (AMD EPYC), summing to 14 min.", "r²SCAN single point, 11 runs: from 9 s (22 atoms, 16 k-points) to 38 s (89 atoms, 1 k-point, charged cell) on 4 vCPUs (AMD EPYC), summing to 5.5 min.", "The learned potential PET-MAD, relaxations and nudged elastic bands for an interstitial's hops, then single points of the smaller cell in PET-OMat (89 atoms, at least 18 paths, minima and saddles relaxed again with 177 atoms): 4.9 h on 16 vCPUs (AMD EPYC).", "The learned potential PET-MAD, finite-difference Hessian to precondition DFT's steps, 5 runs (89 atoms): 93 s to 2.1 min each on 4 vCPUs (AMD EPYC), summing to 9.0 min.", "Together these used 84 vCPU-hours."]}}